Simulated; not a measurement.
{"formula": "In2Ga7Sn", "space_group": "Cmmm", "property": "optical response and colour of a metal", "method": {"name": "r²SCAN", "program": "dft", "known_error": "In our tests on 21 metals, its reflectance near 633 nm missed the measured one by 4 percentage points in the median, but by 19 to 28 in copper, TiN and AuAl₂, and in an earlier test by 38 in VN."}, "notes": ["The spectrum is that of independent particles, without local fields or spin–orbit coupling. The free electrons' damping isn't calculated, but taken as 0.1 eV. The transitions between bands are smeared by 0.1 eV, and their lifetimes, which would smooth peaks and dips, are left out.", "A reflectance is a flat surface's at normal incidence, and the colour is that of its mirror reflection in daylight. They and ε are means over polarisations. The film is free-standing and has that mean ε, and the sunlight is AM1.5G. The sphere is far smaller than the wavelength, and a value for a range is a mean over photon energy.", "The lowest plasmon is taken as the first energy at which ε₁ rises through zero with an ε₂ under 2, or under 5 if that zero is sharp. The strongest peak of energy loss can lie far higher. Over 8 eV ε₁ often grazes zero, so the plasmon can be many eV wide, and another zero could have counted. Its energy hasn't been tested against measurement.", "The remaining notes are on the crystal's structure and ground state.", "r²SCAN puts grey tin, the reference for Sn, about 0.1 eV per atom too far below white tin, the metal (against the real difference in Mehl et al., arXiv:2010.07168). So a metal's formation energy can be about 0.1 eV too high for each Sn atom, as our fit to measured intermetallics also finds, with a wide scatter. That changes its energy above the hull only where elemental Sn is a competing phase."], "caution": "The crystal's structure or ground state is in some doubt; see the notes after the results.", "structure": {"cell": {"a": 8.089, "b": 16.561, "c": 3.283}, "sites": [["In", "4i", 0, 0.2762, 0], ["Ga", "2a", 0, 0, 0], ["Ga", "4j", 0, 0.134, 0.5], ["Ga", "8p", 0.2344, 0.3998, 0], ["Sn", "2c", 0.5, 0, 0.5]], "relaxed_in": "r²SCAN", "starting_structure": "a calculated one from the Alexandria database"}, "values": {"unscreened_plasma_energy_of_free_electrons_eV": 7.06, "least_unscreened_plasma_energy_over_polarisations_eV": 5.92, "polarisation_of_plasmon_and_onset": "along c", "lowest_plasmon_eV": 12.76, "interband_onset_eV": null, "reflectance_percent": {"450 nm": 84, "550 nm": 83, "633 nm": 84, "650 nm": 84}, "permittivity_at_633_nm": {"ε1": -38, "ε2": 29}, "interband_ε2": {"0.5 eV": 161, "0.75 eV": 122, "1 eV": 92, "1.25 eV": 63, "1.5 eV": 50, "2 eV": 27, "3 eV": 9.0, "5 eV": 1.8}, "plasmonic_quality_−ε1/ε2_at_633_nm": 1.3, "colour_CIELAB": {"L*": 93, "a*": 0, "b*": -1, "C*": 1}, "sunlight_absorbed_by_an_opaque_piece_percent": 16, "daylight_through_a_10_nm_film_percent": 11, "width_of_hyperbolic_range_eV": 0.0, "absorption_of_a_small_sphere_in_water_um2_per_um3": {"400 to 700 nm": 5.0, "700 to 1350 nm": 1.4}, "mean_interband_ε2_from_800_to_2500_nm": 92}, "ground_state": {"method": "r²SCAN", "program": "dft", "energy_above_hull_meV_per_atom": 129, "magnetic_order": "none"}, "notes_on_the_results": {"notes": ["The free electrons' plasma energy is 7.06 eV (6.8 along a, 5.9 along b and 8.2 along c). The plasmon is given for light polarised along c, where the crystal conducts best. With the transitions between bands, the lowest plasmon lies at 12.76 eV, where that polarisation's ε₁ rises through zero and ε₂, with the free electrons' part, is 0.13.", "For light polarised along c, the ε₂ of the transitions between bands is already over 1 at 0.3 eV, the lowest energy that is looked at, so no onset is given. A clear window, in which it stays under 1 just above the plasmon, is looked for only where the plasmon lies under 5 eV.", "At 633 nm, depending on the polarisation, it reflects 83% along a, 82% along b and 87% along c, a contrast of 5 points.", "The absorption of a small sphere of it in water has no strong, clear peak between 0.5 and 5 eV, but rises to 63 μm² per μm³ by 5 eV. The sphere's plasmon needs ε₁ near −3.5 and a small ε₂.", "The remaining notes are on the crystal's structure and ground state.", "The crystal's relaxation moved far from the starting structure."]}, "run_times": {"this_property": ["r²SCAN single point with independent-particle optics (10 atoms, 288 k-points, 144-point k-mesh for the optics, 132 bands, k·p interpolation between the k-points): 3.2 min on 4 vCPUs (Intel Xeon)."]}}